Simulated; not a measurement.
{"formula": "ZnSnF4", "space_group": "P-1", "property": "large polarons", "method": {"name": "r²SCAN, by Fröhlich's model and Feynman's solution of it, from the band masses, the Born charges and the vibrations at Γ", "program": "dft", "known_error": "In our tests on six simple semiconductors and halides, the electrons' coupling lay within 20% of the value that follows from measurements in five (listed by Devreese, arXiv:cond-mat/0004497) and was half of it in CuCl (whose measured phonon we took from memory), and holes, edges of d or f bands and compounds of Pb, Bi or Po weren't tested."}, "notes": ["Spin–orbit coupling is left out. Where an edge is made of the levels of Sn, other than s levels, it can change that carrier's mass severalfold, and the other values change with the mass.", "Masses are in electron masses, at the polar phonons' energy from each band edge, and α is the Fröhlich coupling. The model leaves out short-range forces, which can trap a carrier whatever its α.", "Here k is in the reciprocal vectors of the cell that is given.", "The remaining notes are on the crystal's structure and ground state.", "The gap of a halide in r²SCAN is typically 25 to 35% too narrow, by our tests."], "caution": "Some of these results are doubtful; see the notes after them.", "structure": {"cell": {"a": 5.021, "b": 5.444, "c": 6.663, "alpha": 72.8, "beta": 70.86, "gamma": 89.57}, "sites": [["Zn", "1a", 0, 0, 0], ["Zn", "1e", 0.5, 0.5, 0], ["Sn", "2i", 0.2309, 0.7327, 0.5659], ["F", "2i", 0.0203, 0.9731, 0.3089], ["F", "2i", 0.1816, 0.4533, 0.3058], ["F", "2i", 0.236, 0.3486, 0.88], ["F", "2i", 0.3481, 0.829, 0.8787]], "relaxed_in": "r²SCAN", "starting_structure": "a calculated one from the Alexandria database"}, "values": {"electron_frohlich_coupling": 4.47, "electron_polaron_binding_meV": 185, "electron_polaron_mass_m_e": 2.3, "hole_frohlich_coupling": 7.45, "hole_polaron_binding_meV": null, "hole_polaron_mass_m_e": null, "mean_longitudinal_polar_phonon_meV": 39}, "ground_state": {"method": "r²SCAN", "program": "dft", "energy_above_hull_meV_per_atom": 19, "magnetic_order": "none"}, "notes_on_the_results": {"notes": ["ε∞ is 3.16 and ε₀ is 29.8, and 1/ε∞ − 1/ε₀, as a mean over directions, is 0.274. The longitudinal polar modes that screen most lie between 17 and 60 meV. One mean stands for them only roughly.", "Electrons, at the zone-boundary point k = (0, 0, 0.5): the conductivity mass is 0.69, and α uses ⟨√m⟩² = 0.71. Summed over the polar modes, α is 4.47, and with a mean phonon of 39 meV the length √(ħ/2mω) is 11.7 Å. The polaron is bound by 185 meV, and its mass is 2.3.", "Holes, at the zone-boundary point k = (0, 0, 0.5): the conductivity mass is 1.5, and α uses ⟨√m⟩² = 1.9. Summed over the polar modes, α is 7.45, and with a mean phonon of 39 meV the length √(ħ/2mω) is 7.1 Å. The polaron is bound by 343 meV, and its mass is 190. With the band's anisotropy, the coupling is taken to add to the polaron's mass as α = 10.33 would in a round band. By direction and band, the masses run from about 0.70 to 14 or more, so one mass stands for them only roughly. The polaron's binding and mass count as no value, since so strongly coupled a carrier may well trap itself and hop, which a large polaron's model doesn't describe."]}, "run_times": {"this_property": ["r²SCAN DFPT Γ-point phonons, permittivity and Born charges with their ground state (12 atoms, 60 k-points, further k-points of its own for the field's response): 36 s on 16 vCPUs (AMD EPYC).", "r²SCAN single point with band energies (12 atoms, 60 k-points, bands at 189 k-points): 7 s on 16 vCPUs (AMD EPYC).", "Together these used 11 vCPU-minutes."]}}